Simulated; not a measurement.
{"formula": "LaSi2P6", "space_group": "Cmc2_1", "property": "self-trapping of a carrier as a small polaron", "of": {"carrier": "hole"}, "method": {"name": "r²SCAN supercell at one k-point, searched from several distortions in PBEsol, with the carrier's self-interaction avoided by taking its energy from an orbital of the distorted, neutral cell and its forces from a run with a twentieth of it", "program": "VASP 6.6.1, with our DFT code for the permittivities", "known_error": "In 34 cases in oxides and halides, of which only three were free holes, it agreed with measurement on whether a carrier traps itself."}, "notes": ["A starting distortion around a single atom was calculated for P, and for no other element.", "Only a few of the crystal's bonds and sites were distorted, so a trap elsewhere isn't ruled out."], "values": {"trapping_energy_eV": 0.0}, "structure": {"cell": {"a": 10.183, "b": 28.373, "c": 10.474}, "sites": [["La", "4a", 0, 0.0413, 0], ["La", "4a", 0, 0.234, 0.4611], ["La", "4a", 0, 0.31, 0.9804], ["La", "4a", 0, 0.4187, 0.575], ["Si", "8b", 0.1608, 0.0807, 0.3981], ["Si", "8b", 0.1707, 0.4336, 0.2164], ["Si", "8b", 0.1712, 0.1785, 0.1899], ["Si", "8b", 0.1772, 0.1649, 0.8569], ["P", "4a", 0, 0.0429, 0.2981], ["P", "4a", 0, 0.0774, 0.7182], ["P", "4a", 0, 0.1554, 0.7239], ["P", "4a", 0, 0.2267, 0.1732], ["P", "4a", 0, 0.3173, 0.6979], ["P", "4a", 0, 0.3455, 0.3666], ["P", "4a", 0, 0.4257, 0.9362], ["P", "4a", 0, 0.4683, 0.113], ["P", "8b", 0.1537, 0.0478, 0.5964], ["P", "8b", 0.1553, 0.3547, 0.223], ["P", "8b", 0.1604, 0.458, 0.8238], ["P", "8b", 0.1653, 0.2669, 0.6898], ["P", "8b", 0.1995, 0.4707, 0.4014], ["P", "8b", 0.2035, 0.156, 0.3953], ["P", "8b", 0.2053, 0.1233, 0.0386], ["P", "8b", 0.2063, 0.2415, 0.8851]], "relaxed_in": "r²SCAN", "starting_structure": "a calculated one from the Materials Project"}, "ground_state": {"method": "r²SCAN", "program": "our DFT code", "energy_above_hull_meV_per_atom": 0, "magnetic_order": "none"}, "notes_on_the_results": {"notes": ["The supercell has 72 atoms, and its images lie 10.2 Å apart. In that cell, at one mean-value k-point, away from Γ, VASP relaxed four starting distortions with PBEsol, in which none bound the hole, and then the likeliest of them with r²SCAN. In r²SCAN, at that k-point, the undistorted cell's highest filled orbital is 84% on P and 14% on La, counting only what lies within spheres about the atoms.", "No self-trapped hole was found. From the likeliest starting structure it spread too far to count as localised in both functionals, even when the forces that it exerts on the atoms were artificially increased. So the trapping energy is given as 0. A large polaron, wider than the cell, isn't ruled out.", "The remaining notes are on the crystal's structure and ground state.", "At its size, the gap in r²SCAN is typically 20 to 40% too narrow, by our tests, and can be under half the real one."]}, "run_times": {"this_property": ["Our DFT code, r²SCAN single point (72 atoms, 15 k-points): 26 s on 16 vCPUs (AMD EPYC).", "Our DFT code, r²SCAN DFPT Γ-point phonons, permittivity and Born charges with their ground state (72 atoms, 3×3×3 k-mesh, further k-points of its own for the field's response): 34 min on 16 vCPUs (AMD EPYC).", "pydefect, finite-size charge corrections, 5 runs: 3 to 4 s each on 4 vCPUs (AMD EPYC), summing to 17 s."]}}